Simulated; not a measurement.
{"series": "On SrF₂(111), one Sr atom takes one CF₃COO after another", "what_changes": "their number", "about": "These values are gathered from the members' own records, and the series may have further members that aren't given here. A pair of members is compared in the methods that have both. The methods disagree on it if two put it in opposite orders, each by more than any stated margin, and it's otherwise too close to tell if one is within that margin. Signs are counted likewise. A percentage is null where the mean size is within the margin. Agreement between methods doesn't show that they're right.", "quantities": [{"quantity": "the energy to take up the last ligand from its acid, in eV", "methods_and_checks": ["A model of a step in thermal atomic layer etching. Materials and reagents are varied systematically, so this pair needn't be a known or workable etch. Each value is the energy of its equation's right side less the left, so a large positive one is a very unfavourable step. What isn't in square brackets is a gas. Each gas is the one written molecule, though some would condense or form dimers, as those of Al and Ga do strongly. Plane-wave PAW DFT, with no zero-point terms. Learned potentials proposed the structures, r²SCAN+rVV10 converged them, and any other method is a single point on those. RPBE has no dispersion term, so can put a state that dispersion binds, as it does a large adsorbed molecule, far too high. This sort missed our check against the temperatures at which chlorosilanes and TiCl₄ begin to etch fluoride powders, which tests only an order. Over 17 cases, the energy of an atom's whole removal from one flat face in r²SCAN+rVV10 put 28 of 38 like pairs (74%) in the measured order, where the mark was 75% and chance gives 50%. Those cases rest on seven slabs, and no other ligand or sort of surface was tested. With two or more ligands on the atom, one search alone can miss a far lower form. "], "members": [{"member": "1", "note": "[surface] + CF₃COOH → [Sr with 1 CF₃COO] + HF.", "r²SCAN+rVV10": -0.14, "HSE06-D3(BJ)": -0.19, "rev-vdW-DF2": -0.06, "RPBE": 0.33, "ωB97M-V": -0.15}, {"member": "2", "note": "[Sr with 1 CF₃COO] + CF₃COOH → [Sr with 2 CF₃COO] + HF.", "r²SCAN+rVV10": -0.18, "HSE06-D3(BJ)": -0.18, "rev-vdW-DF2": -0.08, "RPBE": 0.45, "ωB97M-V": -0.2}], "agreement": {"margin": 0.03, "all methods but RPBE": {"on_each_member's_sign": {"agree": 2, "disagree": 0}, "on_each_pair's_order": {"agree": 0, "disagree": 0, "too_close_to_tell": 1}}, "all methods": {"on_each_member's_sign": {"agree": 0, "disagree": 2}, "on_each_pair's_order": {"agree": 0, "disagree": 1}}, "HSE06-D3(BJ) against r²SCAN+rVV10": {"on_each_member's_sign": {"agree": 2, "disagree": 0}, "on_each_pair's_order": {"agree": 0, "disagree": 0, "too_close_to_tell": 1}, "mean_difference": -0.025, "mean_absolute_difference_as_percent_of_the_mean_size": 15.6, "mean_absolute_difference_in_changes_between_members_as_percent_of_their_mean_size": 125.0}, "rev-vdW-DF2 against r²SCAN+rVV10": {"on_each_member's_sign": {"agree": 2, "disagree": 0}, "on_each_pair's_order": {"agree": 0, "disagree": 0, "too_close_to_tell": 1}, "mean_difference": 0.09, "mean_absolute_difference_as_percent_of_the_mean_size": 56.2, "mean_absolute_difference_in_changes_between_members_as_percent_of_their_mean_size": 50.0}, "ωB97M-V against r²SCAN+rVV10": {"on_each_member's_sign": {"agree": 2, "disagree": 0}, "on_each_pair's_order": {"agree": 1, "disagree": 0}, "mean_difference": -0.015, "mean_absolute_difference_as_percent_of_the_mean_size": 9.4, "mean_absolute_difference_in_changes_between_members_as_percent_of_their_mean_size": 25.0}, "RPBE against r²SCAN+rVV10": {"on_each_member's_sign": {"agree": 0, "disagree": 2}, "on_each_pair's_order": {"agree": 0, "disagree": 1}, "mean_difference": 0.55, "mean_absolute_difference_as_percent_of_the_mean_size": 343.8, "mean_absolute_difference_in_changes_between_members_as_percent_of_their_mean_size": 400.0}}}, {"quantity": "the energy for the atom to leave with its ligands, in eV", "methods_and_checks": ["A model of a step in thermal atomic layer etching. Materials and reagents are varied systematically, so this pair needn't be a known or workable etch. Each value is the energy of its equation's right side less the left, so a large positive one is a very unfavourable step. What isn't in square brackets is a gas. Each gas is the one written molecule, though some would condense or form dimers, as those of Al and Ga do strongly. Plane-wave PAW DFT, with no zero-point terms. Learned potentials proposed the structures, r²SCAN+rVV10 converged them, and any other method is a single point on those. RPBE has no dispersion term, so can put a state that dispersion binds, as it does a large adsorbed molecule, far too high. This sort missed our check against the temperatures at which chlorosilanes and TiCl₄ begin to etch fluoride powders, which tests only an order. Over 17 cases, the energy of an atom's whole removal from one flat face in r²SCAN+rVV10 put 28 of 38 like pairs (74%) in the measured order, where the mark was 75% and chance gives 50%. Those cases rest on seven slabs, and no other ligand or sort of surface was tested. With two or more ligands on the atom, one search alone can miss a far lower form. "], "members": [{"member": "1", "note": "[Sr with 1 CF₃COO] → [vacancy] + SrF(CF₃COO).", "r²SCAN+rVV10": 6.34, "HSE06-D3(BJ)": 6.24, "rev-vdW-DF2": 5.75, "RPBE": 4.27, "ωB97M-V": 6.41}, {"member": "2", "note": "[Sr with 2 CF₃COO] → [vacancy] + Sr(CF₃COO)₂.", "r²SCAN+rVV10": 6.01, "HSE06-D3(BJ)": 5.89, "rev-vdW-DF2": 5.4, "RPBE": 3.46, "ωB97M-V": 6.05}], "agreement": {"margin": 0.03, "all methods but RPBE": {"on_each_member's_sign": {"agree": 2, "disagree": 0}, "on_each_pair's_order": {"agree": 1, "disagree": 0}}, "all methods": {"on_each_member's_sign": {"agree": 2, "disagree": 0}, "on_each_pair's_order": {"agree": 1, "disagree": 0}}, "HSE06-D3(BJ) against r²SCAN+rVV10": {"on_each_member's_sign": {"agree": 2, "disagree": 0}, "on_each_pair's_order": {"agree": 1, "disagree": 0}, "mean_difference": -0.11, "mean_absolute_difference_as_percent_of_the_mean_size": 1.8, "mean_absolute_difference_in_changes_between_members_as_percent_of_their_mean_size": 6.1}, "rev-vdW-DF2 against r²SCAN+rVV10": {"on_each_member's_sign": {"agree": 2, "disagree": 0}, "on_each_pair's_order": {"agree": 1, "disagree": 0}, "mean_difference": -0.6, "mean_absolute_difference_as_percent_of_the_mean_size": 9.7, "mean_absolute_difference_in_changes_between_members_as_percent_of_their_mean_size": 6.1}, "ωB97M-V against r²SCAN+rVV10": {"on_each_member's_sign": {"agree": 2, "disagree": 0}, "on_each_pair's_order": {"agree": 1, "disagree": 0}, "mean_difference": 0.055, "mean_absolute_difference_as_percent_of_the_mean_size": 0.9, "mean_absolute_difference_in_changes_between_members_as_percent_of_their_mean_size": 9.1}, "RPBE against r²SCAN+rVV10": {"on_each_member's_sign": {"agree": 2, "disagree": 0}, "on_each_pair's_order": {"agree": 1, "disagree": 0}, "mean_difference": -2.31, "mean_absolute_difference_as_percent_of_the_mean_size": 37.4, "mean_absolute_difference_in_changes_between_members_as_percent_of_their_mean_size": 145.5}}}, {"quantity": "the energy of the whole removal from this site, in eV", "methods_and_checks": ["A model of a step in thermal atomic layer etching. Materials and reagents are varied systematically, so this pair needn't be a known or workable etch. Each value is the energy of its equation's right side less the left, so a large positive one is a very unfavourable step. What isn't in square brackets is a gas. Each gas is the one written molecule, though some would condense or form dimers, as those of Al and Ga do strongly. Plane-wave PAW DFT, with no zero-point terms. Learned potentials proposed the structures, r²SCAN+rVV10 converged them, and any other method is a single point on those. RPBE has no dispersion term, so can put a state that dispersion binds, as it does a large adsorbed molecule, far too high. This sort missed our check against the temperatures at which chlorosilanes and TiCl₄ begin to etch fluoride powders, which tests only an order. Over 17 cases, the energy of an atom's whole removal from one flat face in r²SCAN+rVV10 put 28 of 38 like pairs (74%) in the measured order, where the mark was 75% and chance gives 50%. Those cases rest on seven slabs, and no other ligand or sort of surface was tested. With two or more ligands on the atom, one search alone can miss a far lower form. "], "members": [{"member": "1", "note": "[surface] + CF₃COOH → [vacancy] + SrF(CF₃COO) + HF.", "r²SCAN+rVV10": 6.2, "HSE06-D3(BJ)": 6.05, "rev-vdW-DF2": 5.7, "RPBE": 4.6, "ωB97M-V": 6.26}, {"member": "2", "note": "[surface] + 2 CF₃COOH → [vacancy] + Sr(CF₃COO)₂ + 2 HF.", "r²SCAN+rVV10": 5.68, "HSE06-D3(BJ)": 5.51, "rev-vdW-DF2": 5.26, "RPBE": 4.24, "ωB97M-V": 5.7}], "agreement": {"margin": 0.03, "all methods but RPBE": {"on_each_member's_sign": {"agree": 2, "disagree": 0}, "on_each_pair's_order": {"agree": 1, "disagree": 0}}, "all methods": {"on_each_member's_sign": {"agree": 2, "disagree": 0}, "on_each_pair's_order": {"agree": 1, "disagree": 0}}, "HSE06-D3(BJ) against r²SCAN+rVV10": {"on_each_member's_sign": {"agree": 2, "disagree": 0}, "on_each_pair's_order": {"agree": 1, "disagree": 0}, "mean_difference": -0.16, "mean_absolute_difference_as_percent_of_the_mean_size": 2.7, "mean_absolute_difference_in_changes_between_members_as_percent_of_their_mean_size": 3.8}, "rev-vdW-DF2 against r²SCAN+rVV10": {"on_each_member's_sign": {"agree": 2, "disagree": 0}, "on_each_pair's_order": {"agree": 1, "disagree": 0}, "mean_difference": -0.46, "mean_absolute_difference_as_percent_of_the_mean_size": 7.7, "mean_absolute_difference_in_changes_between_members_as_percent_of_their_mean_size": 15.4}, "ωB97M-V against r²SCAN+rVV10": {"on_each_member's_sign": {"agree": 2, "disagree": 0}, "on_each_pair's_order": {"agree": 1, "disagree": 0}, "mean_difference": 0.04, "mean_absolute_difference_as_percent_of_the_mean_size": 0.7, "mean_absolute_difference_in_changes_between_members_as_percent_of_their_mean_size": 7.7}, "RPBE against r²SCAN+rVV10": {"on_each_member's_sign": {"agree": 2, "disagree": 0}, "on_each_pair's_order": {"agree": 1, "disagree": 0}, "mean_difference": -1.52, "mean_absolute_difference_as_percent_of_the_mean_size": 25.6, "mean_absolute_difference_in_changes_between_members_as_percent_of_their_mean_size": 30.8}}}, {"quantity": "the energy of the whole removal from the bulk crystal, in eV", "methods_and_checks": ["A model of a step in thermal atomic layer etching. Materials and reagents are varied systematically, so this pair needn't be a known or workable etch. Each value is the energy of its equation's right side less the left, so a large positive one is a very unfavourable step. What isn't in square brackets is a gas. Each gas is the one written molecule, though some would condense or form dimers, as those of Al and Ga do strongly. Plane-wave PAW DFT, with no zero-point terms. Learned potentials proposed the structures, r²SCAN+rVV10 converged them, and any other method is a single point on those. RPBE has no dispersion term, so can put a state that dispersion binds, as it does a large adsorbed molecule, far too high. This sort missed our check against the temperatures at which chlorosilanes and TiCl₄ begin to etch fluoride powders, which tests only an order. Over 17 cases, the energy of an atom's whole removal from one flat face in r²SCAN+rVV10 put 28 of 38 like pairs (74%) in the measured order, where the mark was 75% and chance gives 50%. Those cases rest on seven slabs, and no other ligand or sort of surface was tested. With two or more ligands on the atom, one search alone can miss a far lower form. "], "members": [{"member": "1", "note": "[Sr's share of the crystal] + CF₃COOH → SrF(CF₃COO) + HF.", "r²SCAN+rVV10": 4.04, "HSE06-D3(BJ)": 3.98, "rev-vdW-DF2": 3.68, "RPBE": 2.84, "ωB97M-V": 4.02}, {"member": "2", "note": "[Sr's share of the crystal] + 2 CF₃COOH → Sr(CF₃COO)₂ + 2 HF.", "r²SCAN+rVV10": 3.52, "HSE06-D3(BJ)": 3.44, "rev-vdW-DF2": 3.24, "RPBE": 2.48, "ωB97M-V": 3.46}], "agreement": {"margin": 0.03, "all methods but RPBE": {"on_each_member's_sign": {"agree": 2, "disagree": 0}, "on_each_pair's_order": {"agree": 1, "disagree": 0}}, "all methods": {"on_each_member's_sign": {"agree": 2, "disagree": 0}, "on_each_pair's_order": {"agree": 1, "disagree": 0}}, "HSE06-D3(BJ) against r²SCAN+rVV10": {"on_each_member's_sign": {"agree": 2, "disagree": 0}, "on_each_pair's_order": {"agree": 1, "disagree": 0}, "mean_difference": -0.07, "mean_absolute_difference_as_percent_of_the_mean_size": 1.9, "mean_absolute_difference_in_changes_between_members_as_percent_of_their_mean_size": 3.8}, "rev-vdW-DF2 against r²SCAN+rVV10": {"on_each_member's_sign": {"agree": 2, "disagree": 0}, "on_each_pair's_order": {"agree": 1, "disagree": 0}, "mean_difference": -0.32, "mean_absolute_difference_as_percent_of_the_mean_size": 8.5, "mean_absolute_difference_in_changes_between_members_as_percent_of_their_mean_size": 15.4}, "ωB97M-V against r²SCAN+rVV10": {"on_each_member's_sign": {"agree": 2, "disagree": 0}, "on_each_pair's_order": {"agree": 1, "disagree": 0}, "mean_difference": -0.04, "mean_absolute_difference_as_percent_of_the_mean_size": 1.1, "mean_absolute_difference_in_changes_between_members_as_percent_of_their_mean_size": 7.7}, "RPBE against r²SCAN+rVV10": {"on_each_member's_sign": {"agree": 2, "disagree": 0}, "on_each_pair's_order": {"agree": 1, "disagree": 0}, "mean_difference": -1.12, "mean_absolute_difference_as_percent_of_the_mean_size": 29.6, "mean_absolute_difference_in_changes_between_members_as_percent_of_their_mean_size": 30.8}}}]}